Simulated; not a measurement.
{"formula": "TeSe", "space_group": "P1", "property": "point defect", "of": {"defect": "N on Se's site", "site": ["Se", "1a", 0.7339, 0.7725, 0.8357]}, "method": {"name": "HSE06 supercell at one k-point, with the atoms held where r²SCAN+rVV10 left them after a search in PBEsol, and corrected for its size", "program": "VASP 6.6.1, with our DFT code for the band gap and the permittivities, and pydefect 0.10.1 for the correction", "known_error": "Only two deep acceptors' levels were checked, which were 0.06 and 0.13 eV deeper than measured."}, "notes": ["Charges from +3 to −1 were calculated, in a supercell of 48 atoms whose images lie 11.5 Å apart. There, at one mean-value k-point, away from Γ, VASP relaxed 18 defect structures with PBEsol, and then, with r²SCAN+rVV10, the best at each charge that the defect held. A relaxation stops, often at its first step in the second functional, once it is predicted to gain under 4 meV more in the first or 8 meV in the second, and that gain is counted. One that runs out of steps may have up to 50 meV left. The size correction (after Kumagai and Oba) uses a static permittivity of 19 to 31 by axis. Of three sites it is on the one that is lowest at a charge of −1, by 0.07 and 0.12 eV in PBEsol. Its other charges were started only there, and on another site its levels may differ.", "Only the nearest neighbours are listed, so longer bonds may be left out.", "The remaining notes are on the crystal's structure and ground state.", "Without spin–orbit coupling, a narrow gap in r²SCAN+rVV10 of a compound of Sb, Te, Hg or Tl can be too wide as well as too narrow.", "With spin–orbit coupling a gap in r²SCAN+rVV10 is usually too narrow, so it needn't be nearer the real one than the gap without."], "caution": "Some of these results are doubtful; see the notes after them.", "structure": {"cell": {"a": 4.314, "b": 4.361, "c": 10.986, "alpha": 89.07, "beta": 89.46, "gamma": 61.12}, "sites": [["Te", "1a", 0, 0, 0], ["Te", "1a", 0.0043, 0.9924, 0.5149], ["Te", "1a", 0.7362, 0.7229, 0.336], ["Se", "1a", 0.5047, 0.2229, 0.1666], ["Se", "1a", 0.504, 0.23, 0.6816], ["Se", "1a", 0.7339, 0.7725, 0.8357]], "relaxed_in": "r²SCAN+rVV10", "starting_structure": "a calculated one from the Materials Project"}, "values": {"host_band_gap_eV": 1.02, "further_charges_may_be_stable": true}, "ground_state": {"method": "r²SCAN+rVV10", "program": "our DFT code", "energy_above_hull_meV_per_atom": 2, "magnetic_order": "none"}, "notes_on_the_results": {"notes": ["VASP then ran HSE06 on four of the defect's structures and on the perfect cell, with the atoms held. Those are the states that were stable in r²SCAN or might become so, and the hybrid hasn't tested any other charge. The valence-band top is the perfect cell's highest level, moved by r²SCAN's step from its k-point to the true top, and the gap of 1.0 eV is HSE06's by our DFT code. These values leave out spin–orbit coupling, which narrows the ground state's gap by 0.14 eV.", "As the Fermi level rises through the gap, the defect's charge goes from +3 to +1, then 0, then −1. (+3/+1) lies 0.10 eV above the valence-band top and 0.92 eV below the conduction-band bottom. It takes more than one electron at once, and there the charge +2 lies at most 0.10 eV higher (which is what a free hole adds to the charge of +1), so the size of any negative U isn't known. (+1/0) lies 0.14 eV above the valence-band top and 0.88 eV below the conduction-band bottom. (0/−1) lies 0.38 eV above the valence-band top and 0.64 eV below the conduction-band bottom.", "Counting from the valence-band top, the study from r²SCAN+rVV10's energies, in the same gap, has (+1/0) at 0.03 eV; (0/−1) at 0.30 eV.", "At a charge of −1, it has 1 Se at 1.81 Å and 1 Te at 2.06 Å, where Se had 1 Se at 2.42 Å and 1 Te at 2.60 Å, and lies 0.6 Å off the site. At a charge of 0, with one unpaired electron and 62% of the atoms' spin on one N and one Te, it has 1 Se at 1.79 Å and 1 Te at 2.01 Å, where Se had 1 Se at 2.42 Å and 1 Te at 2.60 Å, and lies 0.9 Å off the site. At a charge of +1, it has 2 Te at 1.99 Å, where Se had 1 Se at 2.42 Å and 1 Te at 2.60 Å (of which 1 Se is now 4.46 Å away), and lies 1.4 Å off the site, and one Te atom has moved 0.8 Å towards the defect's site. At a charge of +3, it has 2 Te at 1.95 to 1.98 Å, where Se had 1 Se at 2.42 Å and 1 Te at 2.60 Å (of which 1 Se is now 4.52 Å away), and lies 1.4 Å off the site, and one Te atom has moved 0.9 Å off its site.", "That near the valence-band top, and at so high a charge, (+3/+1) may not lie in the gap at all, given the error of the correction for the cell's size."]}, "run_times": {"this_property": ["Our DFT code, r²SCAN single point, 2 runs (6 atoms): 10 s (50 k-points) and 26 s (252 k-points) on 4 vCPUs (Intel Xeon).", "Our DFT code, r²SCAN single point with band energies, 5 runs (6 atoms): from 14 s (140 k-points, bands at 15 k-points) to 56 s (140 k-points, bands at 370 k-points) on 4 vCPUs, summing to 2.3 min.", "Our DFT code, r²SCAN single point with band energies (6 atoms, 140 k-points, bands at 15 k-points): 5 s on 16 vCPUs (AMD EPYC).", "Our DFT code, HSE06 single point with band energies (6 atoms, 96 k-points, bands at 7 k-points): 4.0 min on 16 vCPUs (AMD EPYC).", "Our DFT code, r²SCAN DFPT Γ-point phonons, permittivity and Born charges with their ground state (6 atoms, 252 k-points, further k-points of its own for the field's response): 3.2 min on 16 vCPUs (AMD EPYC).", "pydefect, finite-size charge corrections, 21 runs: 2 to 3 s each on 4 vCPUs (AMD EPYC), summing to 49 s.", "Its runs, timed or not, include those on the perfect crystal, and the semilocal search for the defect's structures."]}}